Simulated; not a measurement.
{"formula": "Sn3GeO8", "space_group": "Immm", "property": "refractive index and optical absorption", "method": {"name": "r²SCAN by independent particles, moved to HSE06's gap, without excitons, local fields, phonons or spin–orbit coupling", "program": "dft", "known_error": "In our tests on 54 crystals with direct gaps over 1.2 eV, it missed the refractive index measured below the gap by 3% on average, while Abbe numbers were about a quarter too high, and absorption near the edge was often only half the measured."}, "notes": ["The onsets share the error of HSE06's gap. In our tests on 31 oxides and halides of Zn, Cd, Ga, In, Ge, Sn or Sb, HSE06's gap was nearly always narrower than the measured one, by 0.55 eV on average.", "The remaining notes are on the crystal's structure and ground state.", "The gap of an oxide of Zn, Cd, In or tetravalent Sn in r²SCAN is often half the real one."], "values": {"refractive_index_at_long_wavelengths": 1.94, "electronic_permittivity": 3.77, "refractive_index_at_589_nm": 1.98, "refractive_index_at_589_nm_by_polarisation": {"along a": 2.03, "along b": 1.96, "along c": 1.95}, "birefringence_at_long_wavelengths": 0.081, "birefringence_at_589_nm": 0.075, "abbe_number": 32, "onset_of_direct_absorption_at_1_per_μm_eV": 3.66, "onset_above_band_gap_eV": 0.78, "onset_of_direct_absorption_at_10_per_μm_eV": 4.95, "direct_absorption_at_589_nm_per_μm": 0, "efficiency_of_an_ideal_solar_cell_0.5_μm_thick_by_direct_absorption_percent": 0.6}, "structure": {"cell": {"a": 6.239, "b": 6.609, "c": 6.627}, "sites": [["Sn", "2a", 0, 0, 0], ["Sn", "4f", 0.2494, 0.5, 0], ["Ge", "2b", 0, 0.5, 0.5], ["O", "4g", 0, 0.3028, 0], ["O", "4h", 0, 0.2028, 0.5], ["O", "8m", 0.2675, 0, 0.1874]], "relaxed_in": "r²SCAN", "starting_structure": "an ordered model of a disordered alloy, made by putting other elements into a structure from the Materials Project or the Crystallography Open Database and relaxing it with the learned potential PET-OMat"}, "ground_state": {"method": "r²SCAN", "program": "dft", "energy_above_hull_meV_per_atom": 35, "magnetic_order": "none"}, "notes_on_the_results": {"notes": ["Every transition is moved up by 1.10 eV, which makes the least direct gap 2.88 eV, as in HSE06. That is also its band gap.", "The transition across r²SCAN's least direct gap, at Γ, is forbidden or nearly so: its Kane energy 2|p|²/m is under 0.01 eV. The first transition at that point whose mean Kane energy is 1 eV or more lies 0.77 eV higher.", "Direct absorption that is under 1 per μm, but can still matter in a thick piece, begins at the least direct gap of 2.88 eV.", "Some polarisation reaches 1 per μm at 3.65 eV, and at 4.38 eV all of them do, a spread of 0.73 eV. By axis, it is first reached at 4.38 eV along a, 3.65 eV along b and 3.65 eV along c.", "Up to 10 eV, the mean ε₂, smoothed, has a peak of 3.7 at 8.8 eV.", "Sunlight (AM1.5G) offers 2.6 mA/cm² above the band gap of 2.88 eV, of which a film 500 nm thick on a mirror, with no reflection at its front, absorbs 0.3. With only the radiative loss of a perfect absorber with that gap, a film's efficiency would be 0.6%."]}, "run_times": {"this_property": ["HSE06 single point (12 atoms, 4×4×4 k-mesh): 8 s on 16 vCPUs (AMD EPYC).", "r²SCAN single point with independent-particle optics, 2 runs (12 atoms, 108 k-points): 10 s (1 k-point for the optics, 17 empty bands) and 1.7 min (33 empty bands) on 4 vCPUs (AMD EPYC).", "Together these used 9.5 vCPU-minutes."]}}